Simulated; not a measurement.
{"reaction": "[Sc(H₂O)₇]³⁺ + C₁₀H₁₂N₂O₈⁴⁻ ⇌ [Sc(C₁₀H₁₂N₂O₈)(H₂O)]⁻ + 6 H₂O", "what": "Binding of C₁₀H₁₂N₂O₈⁴⁻, to give Sc(III) with 1 × ethylenediaminetetraacetate, at a net charge of −1", "ligand": {"name": "ethylenediaminetetraacetate", "as_a_neutral_molecule": "C₁₀H₁₆N₂O₈", "SMILES_without_its_movable_protons,_and_with_its_donors_numbered": "[O-:3]C(=[O:7])C[N:1](CC([O-:4])=[O:8])CC[N:2](CC([O-:5])=[O:9])CC([O-:6])=[O:10]"}, "about": "An equilibrium in water at 25 °C and infinite dilution, of the sort that decides what wet etches, cleans and polishes dissolve and keep in solution. A complex here has one central atom, and is given in its lowest form found, with whatever number of bound waters that has. Ions and ligands are crossed to fill series, so many of these species would really precipitate, polymerise or react further, or form too slowly to be seen, and none of that is considered.", "series": ["Binding of C₁₀H₁₂N₂O₈⁴⁻, to give M(III) with 1 × ethylenediaminetetraacetate, at a net charge of −1", "Binding of L, with a charge of −4, to give Sc(III) with 1 × L, at a net charge of −1", "Binding of C₁₀H₁₂N₂O₈⁴⁻, to give Sc(III) with n × ethylenediaminetetraacetate, at a net charge of +3 − 4n"], "method": {"solvent": "There are two models of the water, both inside a continuum. The fuller one gives each solute 12 explicit outer waters, beyond any that are bound to its centre. The other has no outer waters. The continuum has no hydrogen bonds, and hydrates small or highly charged ions too weakly, so without outer waters a reaction that neutralises charge is often too favourable by many powers of ten.", "structures": "The learned potential OrbMol-v2, with a cheap continuum and corrections from DFT, searched the number of bound waters, the donors, the protons' places, the shape and the conformation. The lowest forms were then relaxed in B3LYP-D4 by PySCF, in C-PCM water with SMD's radii, with def2-SVP on H to F, def2-TZVP on heavier atoms (less the main groups' f functions), and diffuse functions on N, chalcogens and halogens. They were ranked by their free energy in ωB97M-V, the main method, less 8 kJ/mol for each bound water, which is our estimate of its gain from outer waters. The lowest was given outer waters, as were any close second and any likely form with one or two more bound waters, which may last only among outer ones. The lowest of those was then taken, by that method and the potential's vibrations, or by DFT's own where those were in doubt. It's used in every method. The model with no outer waters uses the form from which that cluster was begun, which needn't be its own lowest. Except under its clusters, a species is described below as it is with no outer waters.", "outer_waters": "The learned potential searched about 250 arrangements of the outer waters on that form, and B3LYP-D4 relaxed the whole of the likeliest cluster in which the solute keeps its protons and ligands. Its vibrations are from one-sided differences of DFT's forces, less the potential's estimate of their anharmonic error. A solute X has the chemical potential of X(H₂O)₁₂, less that of (H₂O)₁₂ at a twelfth of the liquid's concentration. One minimum so stands for the liquid's many arrangements. Bound waters may come off as it relaxes, which leaves more than 12 outer ones, and those further ones are subtracted at water's own chemical potential. The solute's conformation isn't searched again among the waters, so it may keep an inner hydrogen bond that they would really open. A free ligand, or an ion with only water's ligands, usually has the mean of two or three independent searches. Any CCSD(T) value with outer waters is ωB97M-V's, plus what CCSD(T) changes in the reaction without them, in which each proton is for this counted as H₃O⁺ less H₂O. There is none if a species has another form among the waters.", "free_energies": "All methods share the terms for nuclear motion: a rigid rotor with B3LYP-D4's unscaled harmonic vibrations, from differences of its forces, with Grimme's free-rotor entropy for modes under about 100 cm⁻¹. Small imaginary wavenumbers, which waters' nearly free turns often give, count as real. The terms include the spin's multiplicity and the symmetry number, which for a complex and its clusters is that of its donors on the nearest ideal polyhedron, halved if it's chiral and its ligand isn't. A linear complex has the whole molecule's, if that is larger. Other forms, conformers and orbital degeneracy aren't counted. Solutes are at 1 mol/L, and water is the pure liquid.", "energies": "Final energies are single points by PySCF, in the def2-TZVPD basis with density fitting, in SMD's continuum of water at 25 °C, with SMD18's radii for Br and I and at least 2 Å for each metal. Elements past Kr have def2's scalar-relativistic core potentials, and there is no other relativity, no spin–orbit coupling and no counterpoise correction. The second continuum is C-PCM, with 1.2 times the van der Waals radii (1.32 Å for H, and at least 2.4 Å for metals) and no surface tensions. The values in a vacuum are on the same structures. There most ions with two or more negative charges don't bind their last electrons, which only the basis holds in.", "water": "With outer waters, a water molecule's chemical potential is the step from (H₂O)₁₂ to (H₂O)₁₃, by the means of about 16 searches of each. Without them, it's that of one molecule in the continuum, at 55.34 mol/L.", "properties": "Charges, spins and Wiberg's bond orders are of ωB97M-V's orbitals in SMD, in intrinsic atomic orbitals that are built on the free atoms' Hartree–Fock orbitals. The frontier levels are that calculation's too, where the lowest empty one is often a diffuse state, and the dipole is about the centre of mass.", "tests": "Of 464 species that were searched again with twice the starts, 13 came out over 14 kJ/mol lower with outer waters, which is 2.5 powers of ten in a constant, and 13 as much higher. The largest fall was 25 kJ/mol. Of 925 searches of outer waters on ions that had several, 1 ended over 25 kJ/mol above their middle one, or the lower of two. Such a stray is left out, but wouldn't be noticed in a complex with a ligand, which nearly always has only one. In 189 reactions with no outer waters, ωB97M-V/def2-QZVPPD was 2.9 kJ/mol from the main method on average (4.2% of their free energies' mean size). In 189 reactions with no outer waters, ωB97M-V by Psi4 was 0.9 kJ/mol from the main method on average (1.3% of their free energies' mean size).", "runs": "The runs below include those on rival forms, whose warnings needn't apply to the forms that are used."}, "doubts": ["Some of these results are doubtful; see the notes after them."], "results": [{"model": "with 12 outer waters", "equation": "[Sc(H₂O)₇]³⁺ + C₁₀H₁₂N₂O₈⁴⁻ ⇌ [Sc(C₁₀H₁₂N₂O₈)(H₂O)]⁻ + 6 H₂O", "known_error": "Against 553 binding constants that were measured, or follow from measured constants, ωB97M-V's values with 12 outer waters were 2.5 powers of ten off on average (50% of their mean size), with a mean error of +1.8. The other methods' average misses were: PBE0-D3(BJ) 3.3, r²SCAN-D4 2.9, CCSD(T) 2.5 (on 131). Between like-charged cases that differ only in the ion or the ligand, the 2741 changes were off by 67% of their measured mean size, and 92% of the 1754 of a power of ten or more had the right sign. Within one oxidation state, the 2708 changes were off by 67% of their measured mean size, and 92% of the 1736 of a power of ten or more had the right sign. The check of ωB97M-V, whose marks were 2 powers of ten, 50% and 85%, was missed. For the 80 with a ligand that we class, like this one, as binding by three or more donors, the mean error was +6.2, with a standard deviation of 4.0. For the 6 with this case's charges, the mean error was +11.4, with a standard deviation of 2.8. For the 7 with this ion, the mean error was +0.7, with a standard deviation of 2.4. For the 21 with this ligand, the mean error was +11.7, with a standard deviation of 2.4.", "scatter": "Independent searches of one solute's outer waters scatter by about 6 kJ/mol, which here is a standard deviation of about 1.4 in the value.", "log₁₀ K of binding": {"ωB97M-V": 41.5, "PBE0-D3(BJ)": 45.2, "r²SCAN-D4": 43.4}, "agreement": "The 3 methods agree in sign, and span 3.7, or 9% of ωB97M-V's value. They share the structures and the model of the water, whose errors aren't in that spread."}, {"model": "with no outer waters", "equation": "[Sc(H₂O)₇]³⁺ + C₁₀H₁₂N₂O₈⁴⁻ ⇌ [Sc(C₁₀H₁₂N₂O₈)(H₂O)]⁻ + 6 H₂O", "known_error": "Against 553 binding constants that were measured, or follow from measured constants, ωB97M-V's values with no outer waters were 9.3 powers of ten off on average (185% of their mean size), with a mean error of +9.3. The other methods' average misses were: PBE0-D3(BJ) 10.0, r²SCAN-D4 10.1, LC-ωPBE-D3(BJ) 10.4, CCSD(T) 9.1 (on 188). Between like-charged cases that differ only in the ion or the ligand, the 2741 changes were off by 121% of their measured mean size, and 93% of the 1754 of a power of ten or more had the right sign. Within one oxidation state, the 2708 changes were off by 120% of their measured mean size, and 93% of the 1736 of a power of ten or more had the right sign. The check of ωB97M-V, whose marks were 2 powers of ten, 50% and 85%, was missed. For the 80 with a ligand that we class, like this one, as binding by three or more donors, the mean error was +16.8, with a standard deviation of 9.9. For the 6 with this case's charges, the mean error was +37.6, with a standard deviation of 11.6. For the 7 with this ion, the mean error was +13.3, with a standard deviation of 3.9. For the 21 with this ligand, the mean error was +27.0, with a standard deviation of 9.8.", "log₁₀ K of binding": {"ωB97M-V": 62.6, "PBE0-D3(BJ)": 64.1, "r²SCAN-D4": 62.3, "LC-ωPBE-D3(BJ)": 66.5}, "agreement": "The 4 methods agree in sign, and span 4.2, or 7% of ωB97M-V's value. They share the structures and the model of the water, whose errors aren't in that spread.", "in_another_continuum": {"ωB97M-V in C-PCM": 85.5}}], "free_energy's_parts_kJ_per_mol": {"ωB97M-V energy in a vacuum": -4022.3, "ωB97M-V SMD solvation": 3770.5, "B3LYP-D4 nuclear motion, with spin and symmetry": -105.7, "total with no outer waters": -357.5, "ωB97M-V change to the model with outer waters": 120.8, "total with 12 outer waters": -236.7}, "species": [{"species": "[Sc(H₂O)₇]³⁺", "spin": "singlet", "coordination_number": 7, "shape": "capped octahedral", "bonds_to_the_centre": [{"donor": "H₂O", "B3LYP-D4_lengths_Å": [2.16, 2.173, 2.178, 2.189, 2.195, 2.199, 2.212], "ωB97M-V_bond_orders": [0.38, 0.36, 0.37, 0.35, 0.35, 0.35, 0.33]}], "ωB97M-V_charges_e": {"Sc": 1.55, "H₂O, on average": 0.21}, "most_positive_proton": {"on": "O", "ωB97M-V_charge_e": 0.447, "B3LYP-D4_bond_length_Å": 0.972}, "ωB97M-V_levels_eV": {"highest filled": -12.753, "lowest empty": 0.235}, "ωB97M-V_dipole_D": 4.63, "ωB97M-V_SMD_solvation_energy_kJ_per_mol": -1905.3, "B3LYP-D4_zero_point_energy_kJ_per_mol": 456.4, "symmetry_number": 3, "searched": {"relaxations by the learned potential": 264, "constitutions ranked by DFT": 11, "forms that DFT began to relax": 6}, "other_forms": [{"form": "[Sc(H₂O)₈]³⁺", "spin": "singlet", "shape": "square antiprismatic", "donors": {"H₂O": 8}, "free_energy_above_it_with_no_outer_waters_kJ_per_mol": {"ωB97M-V": 6.5, "PBE0-D3(BJ)": 12.3, "r²SCAN-D4": 4.6, "LC-ωPBE-D3(BJ)": 13.4}}, {"form": "[Sc(H₂O)₆]³⁺", "spin": "singlet", "shape": "octahedral", "donors": {"H₂O": 6}, "free_energy_above_it_with_no_outer_waters_kJ_per_mol": {"ωB97M-V": -2.6, "PBE0-D3(BJ)": -6.2, "r²SCAN-D4": 3.5, "LC-ωPBE-D3(BJ)": -10.1}}], "forms_compared_with_outer_waters": {"about": "Each is from its own search, and as DFT left it. Their free energies are by ωB97M-V and the learned potential's vibrations, and are unsure by about 10 kJ/mol. ", "forms": [{"form": "[Sc(H₂O)₇]³⁺", "spin": "singlet", "shape": "capped trigonal prismatic", "donors": {"H₂O": 7}, "free_energy_kJ_per_mol": 0}, {"form": "[Sc(H₂O)₈]³⁺", "spin": "singlet", "shape": "square antiprismatic", "donors": {"H₂O": 8}, "free_energy_kJ_per_mol": 9}]}, "its_clusters_with_outer_waters": [{"hydrogen_bonds_given_to_the_outer_waters": 12, "hydrogen_bonds_taken_from_them": 1, "ωB97M-V_charge_on_them_e": 0.93, "B3LYP-D4_bonds_to_the_centre_Å": {"H₂O": [2.141, 2.158, 2.164, 2.188, 2.199, 2.228, 2.256]}, "ωB97M-V_chemical_potential_less_that_with_no_outer_waters_kJ_per_mol": -60.4}, {"hydrogen_bonds_given_to_the_outer_waters": 13, "hydrogen_bonds_taken_from_them": 3, "ωB97M-V_charge_on_them_e": 0.87, "B3LYP-D4_bonds_to_the_centre_Å": {"H₂O": [2.143, 2.181, 2.2, 2.211, 2.22, 2.227, 2.238]}, "ωB97M-V_chemical_potential_less_that_with_no_outer_waters_kJ_per_mol": -45.9}]}, {"species": "C₁₀H₁₂N₂O₈⁴⁻", "spin": "singlet", "ωB97M-V_most_negative_donor's_charge_e": -0.8, "ωB97M-V_levels_eV": {"highest filled": -7.867, "lowest empty": 1.064}, "ωB97M-V_dipole_D": 9.21, "ωB97M-V_SMD_solvation_energy_kJ_per_mol": -2376.1, "B3LYP-D4_zero_point_energy_kJ_per_mol": 605.6, "symmetry_number": 1, "searched": {"relaxations by the learned potential": 352, "constitutions ranked by DFT": 1, "forms that DFT began to relax": 5}, "its_clusters_with_outer_waters": [{"hydrogen_bonds_given_to_the_outer_waters": 0, "hydrogen_bonds_taken_from_them": 13, "ωB97M-V_charge_on_them_e": -1.1, "ωB97M-V_chemical_potential_less_that_with_no_outer_waters_kJ_per_mol": -44.9}, {"hydrogen_bonds_given_to_the_outer_waters": 0, "hydrogen_bonds_taken_from_them": 13, "ωB97M-V_charge_on_them_e": -1.1, "ωB97M-V_chemical_potential_less_that_with_no_outer_waters_kJ_per_mol": -43.7}, {"hydrogen_bonds_given_to_the_outer_waters": 0, "hydrogen_bonds_taken_from_them": 13, "ωB97M-V_charge_on_them_e": -1.13, "ωB97M-V_chemical_potential_less_that_with_no_outer_waters_kJ_per_mol": -47.0}]}, {"species": "[Sc(C₁₀H₁₂N₂O₈)(H₂O)]⁻", "spin": "singlet", "coordination_number": 7, "shape": "distorted pentagonal bipyramidal", "opposite_each_other": ["carboxyl O of C₁₀H₁₂N₂O₈ and carboxyl O of C₁₀H₁₂N₂O₈"], "bonds_to_the_centre": [{"donor": "carboxyl O of C₁₀H₁₂N₂O₈", "B3LYP-D4_lengths_Å": [2.083, 2.083, 2.149, 2.149], "ωB97M-V_bond_orders": [0.45, 0.45, 0.42, 0.42]}, {"donor": "amine N of C₁₀H₁₂N₂O₈", "B3LYP-D4_lengths_Å": [2.421, 2.421], "ωB97M-V_bond_orders": [0.27, 0.26]}, {"donor": "H₂O", "B3LYP-D4_lengths_Å": [2.219], "ωB97M-V_bond_orders": [0.34]}], "ωB97M-V_charges_e": {"Sc": 1.3, "C₁₀H₁₂N₂O₈": -2.49, "H₂O": 0.19}, "most_positive_proton": {"on": "O", "ωB97M-V_charge_e": 0.434, "B3LYP-D4_bond_length_Å": 0.97}, "ωB97M-V_levels_eV": {"highest filled": -9.847, "lowest empty": 0.682}, "ωB97M-V_dipole_D": 7.97, "ωB97M-V_SMD_solvation_energy_kJ_per_mol": -326.2, "B3LYP-D4_zero_point_energy_kJ_per_mol": 690.3, "symmetry_number": 1.0, "searched": {"relaxations by the learned potential": 396, "constitutions ranked by DFT": 32, "forms that DFT began to relax": 9}, "other_forms": [{"form": "[Sc(C₁₀H₁₂N₂O₈)(H₂O)₂]⁻", "spin": "singlet", "shape": "dodecahedral", "donors": {"carboxyl O of C₁₀H₁₂N₂O₈": 4, "amine N of C₁₀H₁₂N₂O₈": 2, "H₂O": 2}, "free_energy_above_it_with_no_outer_waters_kJ_per_mol": {"ωB97M-V": 5.7, "PBE0-D3(BJ)": 12.6, "r²SCAN-D4": 5.7, "LC-ωPBE-D3(BJ)": 12.8}}], "B3LYP-D4_harmonic_wavenumbers_cm⁻¹": "25 47 50 57 75 110 114 128 143 146 158 159 196 199 209 214 243 272 273 278 288 325 335 352 373 376 395 398 437 462 464 497 507 513 554 564 591 602 633 672 723 725 737 742 855 886 941 942 950 951 975 986 987 994 1017 1037 1085 1125 1132 1134 1191 1233 1263 1281 1285 1310 1324 1335 1343 1345 1347 1381 1387 1388 1396 1401 1417 1430 1432 1443 1450 1473 1480 1537 1635 1636 1643 1656 3036 3043 3052 3052 3058 3059 3112 3113 3114 3117 3117 3128 3756 3846", "B3LYP-D4_atoms_Å": "Sc 0.000 0.000 0.000; O -0.950 0.263 1.835; C -0.503 0.999 2.793; O -1.081 1.161 3.875; C 0.860 1.643 2.563; N 1.253 1.730 1.138; C 2.675 1.393 0.965; C 2.880 -0.119 1.009; O 1.846 -0.827 0.726; O 4.001 -0.585 1.265; C 0.923 3.053 0.560; C -0.566 3.173 0.305; N -1.030 2.105 -0.610; C -0.624 2.369 -2.009; C 0.643 1.639 -2.441; O 0.988 0.627 -1.723; O 1.243 2.007 -3.459; C -2.482 1.890 -0.516; C -2.851 0.482 -0.977; O -1.904 -0.384 -0.919; O -4.012 0.232 -1.334; H 0.891 2.633 3.046; H 1.577 1.005 3.102; H 3.318 1.890 1.709; H 3.003 1.723 -0.032; H 1.483 3.167 -0.378; H 1.251 3.865 1.231; H -0.792 4.170 -0.112; H -1.126 3.086 1.246; H -0.510 3.449 -2.194; H -1.411 2.014 -2.693; H -2.787 1.963 0.539; H -3.056 2.643 -1.081; O -0.155 -2.202 -0.234; H 0.634 -2.766 -0.232; H -0.806 -2.603 -0.829", "forms_compared_with_outer_waters": {"about": "Each is from its own search, and as DFT left it. Their free energies are by ωB97M-V and the learned potential's vibrations, and are unsure by about 10 kJ/mol. ", "forms": [{"form": "[Sc(C₁₀H₁₂N₂O₈)(H₂O)]⁻", "spin": "singlet", "shape": "pentagonal bipyramidal", "donors": {"carboxyl O of C₁₀H₁₂N₂O₈": 4, "amine N of C₁₀H₁₂N₂O₈": 2, "H₂O": 1}, "free_energy_kJ_per_mol": 0}, {"form": "[Sc(C₁₀H₁₂N₂O₈)(H₂O)₂]⁻", "spin": "singlet", "shape": "dodecahedral", "donors": {"carboxyl O of C₁₀H₁₂N₂O₈": 4, "amine N of C₁₀H₁₂N₂O₈": 2, "H₂O": 2}, "free_energy_kJ_per_mol": 15}]}, "its_clusters_with_outer_waters": [{"hydrogen_bonds_given_to_the_outer_waters": 2, "hydrogen_bonds_taken_from_them": 7, "ωB97M-V_charge_on_them_e": -0.21, "B3LYP-D4_bonds_to_the_centre_Å": {"carboxyl O of C₁₀H₁₂N₂O₈": [2.08, 2.085, 2.148, 2.163], "amine N of C₁₀H₁₂N₂O₈": [2.428, 2.435], "H₂O": [2.148]}, "ωB97M-V_chemical_potential_less_that_with_no_outer_waters_kJ_per_mol": -31.8}], "the_first_cluster's_B3LYP-D4_atoms_Å": "Sc 0.000 0.000 0.000; O -0.963 -0.103 1.841; C -0.592 0.532 2.903; O -1.158 0.442 3.996; C 0.667 1.386 2.772; N 1.052 1.710 1.379; C 2.507 1.579 1.191; C 2.887 0.118 1.017; O 1.940 -0.670 0.681; O 4.068 -0.254 1.172; C 0.571 3.049 0.968; C -0.921 3.033 0.704; N -1.260 2.046 -0.347; C -0.878 2.522 -1.697; C 0.460 1.994 -2.206; O 0.935 0.956 -1.599; O 0.997 2.529 -3.180; C -2.682 1.669 -0.302; C -2.890 0.286 -0.904; O -1.827 -0.418 -1.050; O -4.031 -0.117 -1.178; H 0.552 2.300 3.376; H 1.464 0.793 3.245; H 3.083 2.032 2.014; H 2.799 2.091 0.262; H 1.116 3.344 0.062; H 0.800 3.801 1.743; H -1.255 4.043 0.413; H -1.469 2.762 1.616; H -0.877 3.623 -1.744; H -1.620 2.175 -2.431; H -3.005 1.604 0.748; H -3.332 2.406 -0.802; O 0.108 -2.101 -0.433; H 0.985 -2.507 -0.650; H -0.561 -2.611 -0.942; O -0.229 -4.508 1.743; H 0.563 -3.958 1.969; H -0.049 -4.843 0.835; O -3.761 -2.901 -0.490; H -3.929 -1.988 -0.805; H -3.265 -2.779 0.358; O -2.303 -2.624 1.848; H -1.868 -1.746 1.887; H -1.566 -3.275 1.789; O -1.592 -3.705 -1.964; H -2.431 -3.453 -1.497; H -1.471 -3.046 -2.685; O 4.224 -2.983 0.699; H 5.144 -3.275 0.616; H 4.260 -2.006 0.848; O -1.048 -1.483 -3.556; H -1.361 -1.015 -2.754; H -0.067 -1.445 -3.483; O 1.744 -1.266 -3.181; H 1.620 -0.466 -2.629; H 1.993 -1.973 -2.552; O 6.095 1.457 1.938; H 6.541 1.720 1.120; H 5.357 0.874 1.643; O 2.334 -3.354 -1.285; H 1.860 -4.205 -1.172; H 3.041 -3.314 -0.599; O 1.899 -2.915 2.364; H 1.776 -2.110 1.817; H 2.742 -3.264 2.018; O 0.352 -5.299 -0.884; H 0.269 -6.227 -1.148; H -0.373 -4.817 -1.351; O -0.583 -6.524 3.569; H -0.429 -5.813 2.898; H 0.157 -7.137 3.450"}], "notes_on_the_results": {"doubts": ["[Sc(C₁₀H₁₂N₂O₈)(H₂O)]⁻: In a cluster with outer waters: It has an imaginary wavenumber of 130i cm⁻¹, which was counted as real, so it may not be a minimum."]}, "run_times": ["a search by a learned potential (OrbMol-v2, with a cheap continuum), with single points by B3LYP-D4 in C-PCM water in PySCF, 2 runs (3 to 28 atoms): 18 to 490 s each on 8 vCPUs (AMD EPYC).", "relaxation of the likeliest forms by B3LYP-D4 in C-PCM water, in PySCF (28 atoms): 614 s on 8 vCPUs (AMD EPYC).", "a search by a learned potential (OrbMol-v2, with a cheap continuum), with single points and forces by B3LYP-D4 in C-PCM water in PySCF (28 atoms): 324 s on 8 vCPUs (AMD EPYC).", "relaxation of the likeliest forms by B3LYP-D4 in C-PCM water, in PySCF (3 atoms): 17 s on 4 vCPUs (AMD EPYC).", "vibrations by B3LYP-D4 in C-PCM water, in PySCF (3 atoms): 5 s on 4 vCPUs (AMD EPYC).", "def2-TZVPD single points in PySCF, in four functionals in SMD water, and in ωB97M-V also in C-PCM and a vacuum, 5 runs (3 to 25 atoms): 11 to 797 s each on 4 vCPUs (AMD EPYC, Intel Xeon).", "vibrations by B3LYP-D4 in C-PCM water, in PySCF, 3 runs (19 to 25 atoms): 213 to 595 s each on 16 vCPUs (AMD EPYC).", "a search of outer waters by a learned potential (OrbMol-v2, with a cheap continuum), 9 runs (58 to 75 atoms): 739 to 1,823 s each on 32 vCPUs (AMD EPYC, Intel Xeon).", "relaxation with outer waters by B3LYP-D4 in C-PCM water, in PySCF, 4 runs (58 to 61 atoms): 775 to 1,147 s each on 16 vCPUs (AMD EPYC, Intel Xeon).", "def2-TZVPD single points in PySCF, in three functionals in SMD water, 4 runs (58 to 61 atoms): 650 to 1,239 s each on 32 vCPUs (AMD EPYC, Intel Xeon).", "vibrations with outer waters by B3LYP-D4 in C-PCM water, in PySCF, 25 runs (58 to 72 atoms): 2,020 to 6,433 s each on 32 vCPUs (AMD EPYC, Intel Xeon).", "a search by a learned potential (OrbMol-v2, with a cheap continuum), with single points by B3LYP-D4 in C-PCM water in PySCF (32 atoms): 749 s on 16 vCPUs (AMD EPYC).", "relaxation of the likeliest forms by B3LYP-D4 in C-PCM water, in PySCF, 2 runs (32 to 42 atoms): 1,535 to 1,805 s each on 16 vCPUs (AMD EPYC).", "def2-TZVPD single points in PySCF, in four functionals in SMD water, and in ωB97M-V also in C-PCM and a vacuum, 4 runs (32 atoms): 1,135 to 1,642 s each on 8 vCPUs (AMD EPYC).", "vibrations by B3LYP-D4 in C-PCM water, in PySCF, 4 runs (32 to 39 atoms): 958 to 2,003 s each on 32 vCPUs (AMD EPYC, Intel Xeon).", "relaxation with outer waters by B3LYP-D4 in C-PCM water, in PySCF, 5 runs (68 to 75 atoms): 1,056 to 2,537 s each on 32 vCPUs (AMD EPYC, Intel Xeon).", "def2-TZVPD single points in PySCF, in three functionals in SMD water, 5 runs (68 to 75 atoms): 1,332 to 1,575 s each on 60 vCPUs (AMD EPYC, Intel Xeon).", "a search by a learned potential (OrbMol-v2, with a cheap continuum), with single points and forces by B3LYP-D4 in C-PCM water in PySCF (54 atoms): 2,899 s on 16 vCPUs (Intel Xeon).", "def2-TZVPD single points in PySCF, in four functionals in SMD water, and in ωB97M-V also in C-PCM and a vacuum, 4 runs (36 to 39 atoms): 1,095 to 1,530 s each on 16 vCPUs (AMD EPYC)."]}